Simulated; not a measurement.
{"fragment": "CH3Cl", "formula": "CH3Cl", "face": "W(110)", "about": "Part of a network of reactions for the thermal atomic layer deposition of W on itself. The slab was cut from the crystal at rev-vdW-DF2's lattice (a = 3.172 Å), and is 6.7 Å thick, with its lowest 50% of atoms held. In rev-vdW-DF2's tests of this slab with Cl, CO and an adatom, a finer k-mesh than the energies' moved an energy of adsorption by up to 0.04 eV (2.1%), a wider cell (where the site was the same) by 0.010 eV (0.5%), and more held layers by 0.02 eV (0.8%), where the percentages are of those energies' mean size.", "method": "Plane-wave PAW DFT. rev-vdW-DF2 made the structures and vibrations, from starts that learned potentials proposed, and r²SCAN+rVV10, optB88-vdW and RPBE are single points on those structures. optB88-vdW is close kin to rev-vdW-DF2, so their agreement shows little, and RPBE has no dispersion, so it binds large fragments too weakly. A star marks what is adsorbed. Each fragment is alone in its cell on a clean face, where a film that grows is crowded and rough. Energies are electronic, with no zero-point energy unless they say so. The slab is W64, with its lowest 32 atoms held, in a cell of 1.14 nm² by 25 Å, with a dipole correction. Its k-mesh is 3×3 for structures and 3×3 for energies, which are extrapolated from a Gaussian smearing of 0.2 eV. Each energy had a search for lower electronic states. rev-vdW-DF2's also tested for a magnet, and the other methods have spin only where it found one. Free molecules and solids were relaxed in rev-vdW-DF2 too, in cells and meshes of their own, and each method has one cutoff for them and the slab. Atoms count as bonded within 1.22 times the sum of their covalent radii plus 0.1 Å, and hollows of different stacking aren't told apart. Wavenumbers are with the slab held still, so by the reduced mass the stretch of a bond to one of its atoms is too low, by up to about half where that atom is much the lighter.", "search": "The learned potential PET-MAD relaxed 40 starts, which were made by docking it at random sites. It then tried 16 changes to the lowest. Another learned potential relaxed 96 more starts. DFT relaxed 5 of the proposed structures.", "known_errors": ["Against 9 binding energies of H, O and small molecules on Ru, Rh and Ir, derived from measurements, the mean absolute error was 0.33 eV (29% of the mean size) in rev-vdW-DF2, 0.49 (43%) in r²SCAN+rVV10, 0.33 (29%) in optB88-vdW and 0.29 (25%) in RPBE. In rev-vdW-DF2, all of them were too strong. RPBE's error is mostly that of NH₃ and two alkanes, which it binds too weakly or not at all. In rev-vdW-DF2, 7 differences between them of over 0.2 eV (0.61 on average) were 25% off, and 100% had the right sign. So rev-vdW-DF2 missed our pass mark (0.2 eV and 25%, with differences under 50% off and 85% right in sign). Trends between faces are barely tested. No measured case had a halogen, a precursor or a large ligand, or was on Mo or a compound.", "A random 75 early fragments were searched again, about three times as hard and from another seed. In rev-vdW-DF2 that found a state over 0.1 eV lower (3% of a mean formation energy) in 6 of them, by at most 0.8 eV. The larger ones among them had had about 50 to 65 starts on PET-MAD, where later ones have 112."], "adsorption_energy_eV": {"reaction": "CH3Cl(g) → CH3Cl*", "rev-vdW-DF2": -0.66, "r²SCAN+rVV10": -0.77, "optB88-vdW": -0.67, "RPBE": -0.07, "range": "0.70 eV, 129% of their mean size (0.11 eV without RPBE)", "signs": "agree"}, "formation_energy_eV": {"reaction": "CH4(g) + HCl(g) → CH3Cl* + H2(g)", "rev-vdW-DF2": 0.19, "r²SCAN+rVV10": 0.17, "optB88-vdW": 0.15, "RPBE": 0.87, "range": "0.72 eV, 209% of their mean size (0.04 eV without RPBE)", "signs": "agree"}, "desorption": {"about": "Whole, by detailed balance with an ideal gas, assuming that every collision sticks with no barrier, on 15 sites a nm². It may react sooner. The adsorbate's atoms vibrate harmonically on a rigid slab, with imaginary modes and those under 50 cm⁻¹ raised to that, which understates the entropy of what is loosely bound.", "°C": [200, 300, 400], "rev-vdW-DF2_zero_point_change_on_adsorbing_eV": 0.02, "free_energy_of_adsorption_at_10_Pa_eV": {"rev-vdW-DF2": [0.43, 0.65, 0.86], "r²SCAN+rVV10": [0.32, 0.53, 0.74], "optB88-vdW": [0.42, 0.63, 0.84]}, "log10_rate_constant_per_s": {"rev-vdW-DF2": [8.7, 9.7, 10.4], "r²SCAN+rVV10": [7.5, 8.7, 9.6], "optB88-vdW": [8.5, 9.6, 10.3], "range": [1.2, 1.0, 0.8]}, "unbound_at_this_structure_or_too_weakly_bound_for_a_rate_in": ["RPBE"]}, "in_rev-vdW-DF2": {"bonded": "Cl to 1 W", "bonds_to_the_slab_Å": {"Cl5–W(s)": [2.57]}, "own_bonds_Å": {"C1–H2": 1.09, "C1–H3": 1.09, "C1–H4": 1.09, "C1–Cl5": 1.83}, "bader_charge_e": -0.03, "bader_charges_e": {"C1": 0.08, "H2": 0.07, "H3": 0.06, "H4": 0.06, "Cl5": -0.3}, "work_function_eV": {"clean": 5.02, "with_it": 4.28}, "d_band_centre_of_the_bonded_atoms_when_clean_eV": 0.0, "largest_move_of_a_slab_atom_Å": 0.09, "wavenumbers_cm-1": "14 53 57 128 141 188 599 973 973 1294 1398 1407 2960 3070 3087", "poses_and_their_eV_above_it_on_the_structures_mesh": [["Cl to 1 W", 0.0], ["Cl to 2 W", 0.03]], "structure_Å": "C1 0.00 0.00 3.53; H2 -0.39 0.98 3.22; H3 1.04 -0.13 3.22; H4 -0.15 -0.19 4.59; Cl5 -0.97 -1.27 2.64; W(s) -0.83 -1.06 0.09"}, "run_times": ["a search for a fragment's poses with the learned potential PET-MAD (69 atoms): 118 s on 16 vCPUs (Intel Xeon).", "relaxations with a learned potential, and not DFT (69 atoms): 8 s on one shared H100.", "rev-vdW-DF2 relaxation of a slab, 6 runs (64 to 69 atoms): 78 to 1,234 s each on 16 vCPUs (AMD EPYC, Intel Xeon).", "rev-vdW-DF2 single point on a slab, with a search for lower electronic states, 4 runs (64 to 69 atoms): 122 to 430 s each on 16 vCPUs (AMD EPYC, Intel Xeon).", "r²SCAN+rVV10 single point on a slab, with a search for lower electronic states, 2 runs (64 to 69 atoms): 151 to 175 s each on 16 vCPUs (AMD EPYC).", "optB88-vdW single point on a slab, with a search for lower electronic states, 2 runs (64 to 69 atoms): 45 to 150 s each on 16 vCPUs (AMD EPYC, Intel Xeon).", "RPBE single point on a slab, with a search for lower electronic states, 2 runs (64 to 69 atoms): 29 to 158 s each on 16 vCPUs (AMD EPYC, Intel Xeon).", "rev-vdW-DF2 force constants of an adsorbate by finite differences in the DFT code (69 atoms): 1,244 s on 16 vCPUs (Intel Xeon)."]}